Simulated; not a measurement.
{"formula": "BaO", "space_group": "Fm-3m", "property": "phonon spectrum", "method": {"name": "harmonic phonons by finite displacements in r²SCAN", "program": "The DFT code for the forces and phonopy 4.13 for the interpolation, with our own scripts for the force constants and sums", "known_error": "In our tests of r²SCAN on insulators without moments, the highest optical frequency at Γ, without any longitudinal shift, was typically 1.3% from the measured one (91 crystals) and the entropy at 298 K 1.2% (62), with nine in ten within about 6 and 4%, but one soft polar mode was 30% too low."}, "notes": ["The force constants are from frozen waves at 19 distinct wavevectors, on a superlattice that is at least 22 Å across.", "The LO–TO splitting is from Born charges and ε∞ found by perturbation theory with r²SCAN.", "The optical frequencies at Γ are without the shift of the longitudinal modes.", "The sums over the modes are given whether or not the crystal survives to each temperature, and leave out anharmonicity and thermal expansion.", "An instability between the calculated wavevectors could be missed, as could a weak one to a uniform strain.", "The Debye temperature is that of a Debye spectrum with the same mean frequency, and can lie far from the usual one, which rests on the sound waves.", "The dispersion's lines are in the reciprocal axes of the conventional cell, and run from Γ up to the wave that doubles the primitive cell. A point with * is interpolated, which is least sure for the lowest branches, and can make a real mode imaginary. At ζ = 0 the longitudinal modes have their shift for that direction.", "The remaining notes are on the crystal's structure and ground state.", "The gap in r²SCAN is typically 20 to 30% too narrow, by our tests."], "structure": {"cell": {"a": 5.544}, "sites": [["Ba", "4a", 0, 0, 0], ["O", "4b", 0.5, 0.5, 0.5]], "relaxed_in": "r²SCAN", "starting_structure": "a measured one from the Crystallography Open Database"}, "values": {"has_imaginary_modes": false, "highest_frequency_cm-1": 404, "optical_frequencies_at_gamma_cm-1": [103, 103, 103], "highest_longitudinal_frequency_at_gamma_cm-1": 404, "frequencies_at_zone_boundary_cm-1": {"L": [60, 60, 160, 215, 215, 386], "X": [81, 81, 125, 128, 128, 189]}, "dispersion_cm-1": {"(ζ, 0, 0)": {"ζ = 0": [0, 0, 0, 103, 103, 404], "ζ = 1/4": [34, 34, 66, 118, 118, 390], "ζ = 1/2": [60, 60, 108, 135, 135, 342], "ζ = 3/4": [76, 76, 125, 134, 134, 256], "ζ = 1": [81, 81, 125, 128, 128, 189]}, "(ζ, ζ, 0)": {"ζ = 0": [0, 0, 0, 103, 103, 404], "ζ = 1/4": [39, 49, 88, 131, 161, 392], "ζ = 1/2": [60, 92, 132, 168, 204, 353], "ζ = 3/4": [77, 114, 119, 173, 185, 258], "ζ = 1": [81, 81, 125, 128, 128, 189]}, "(ζ, ζ, ζ)": {"ζ = 0": [0, 0, 0, 103, 103, 404], "ζ = 1/8*": [30, 30, 58, 123, 123, 398], "ζ = 1/4": [46, 46, 109, 170, 170, 396], "ζ = 3/8*": [56, 56, 146, 202, 202, 391], "ζ = 1/2": [60, 60, 160, 215, 215, 386]}}, "density_of_states": {"bin_width_cm-1": 25, "percent_of_modes": [0, 3, 15, 14, 8, 14, 9, 15, 6, 1, 2, 2, 2, 3, 3, 3, 0]}, "mean_frequency_cm-1": 159, "mean_frequency_by_element_cm-1": {"Ba": 94, "O": 223}, "debye_temperature_of_the_mean_frequency_K": 304, "widest_gap_cm-1": 0, "zero_point_energy_meV_per_atom": 29.5, "vibrational_free_energy_meV_per_atom": {"50 K": 29, "100 K": 24, "200 K": 2, "298 K": -30, "600 K": -173, "1000 K": -422}, "vibrational_entropy_J_per_K_mol_atoms": {"50 K": 4.8, "100 K": 13.6, "200 K": 27.2, "298 K": 36.3, "600 K": 53.2, "1000 K": 65.8}, "isochoric_heat_capacity_J_per_K_mol_atoms": {"50 K": 8.8, "100 K": 16.6, "200 K": 21.9, "298 K": 23.5, "600 K": 24.6, "1000 K": 24.8}, "isochoric_specific_heat_at_298_K_J_per_g_K": 0.306, "mean_on_site_force_constant_N_per_m": {"Ba": 85, "O": 53}, "rms_displacement_along_one_axis_at_298_K_Å": {"Ba": 0.098, "O": 0.119}, "rms_displacement_along_one_axis_at_0_K_Å": {"Ba": 0.039, "O": 0.073}}, "measured": ["The measured heat capacity is 23.65 J/(K·mol of atoms), at 298.15 K (quoted by the CRC Handbook of Chemistry and Physics, 2000).", "The measured standard entropy is 36.05 J/(K·mol of atoms), at 298.15 K (quoted by the CRC Handbook of Chemistry and Physics, 2000).", "The measured highest zone-centre phonon that isn't an LO mode is 146 cm⁻¹ (quoted by Rakesh Roshan et al., arXiv:2110.13857, 2021).", "A measured heat capacity is at constant pressure, and so tends to lie above one at constant volume. It also includes any share of the spins and of the conduction electrons.", "A measured entropy includes any share of the spins and of the conduction electrons, and what expansion adds, which a value at a fixed volume leaves out.", "A measured frequency includes anharmonicity, which a harmonic one leaves out, and a mode that the measurement doesn't see can lie higher.", "Measured: Debye temperature 370 K (rock salt, calorimetric, from very high temperature heat capacity).", "Measured: Debye temperature 291.6 K (rock salt, 298 K, from elastic constants, Hill average of single-crystal constants).", "Measured: Debye temperature 291 K (NaCl structure, from elastic constants, from measured elastic constants).", "Measured: heat capacity 47.78 J/(mol K).", "Measured: heat capacity 47 J/(mol K), or 23.5 J/(K·mol of atoms) (298 K).", "Measured: highest zone-centre phonon 146 cm⁻¹ (infrared TO mode).", "Measured: standard entropy 70.2 J/(mol K) (298 K).", "Measured: standard entropy 70.42 J/(mol K) (298 K).", "Measured: standard entropy 70 J/(mol K) (298 K).", "Measured: zone-centre LO phonon 440 cm⁻¹.", "Measured: zone-centre LO phonon 425 cm⁻¹ (cubic)."], "ground_state": {"method": "r²SCAN", "program": "dft", "energy_above_hull_meV_per_atom": 0, "magnetic_order": "none"}, "notes_on_the_results": {"notes": ["The zone's boundary is listed only where a wave doubles the cell. The softest mode there has 100% of its kinetic energy on Ba, and moves the atoms mostly across the wavevector. Ba moves furthest.", "The spectrum has no gap wider than 6 cm⁻¹."]}, "run_times": {"this_property": ["r²SCAN single point, 12 runs: from 1 s (2 atoms, 8×8×8 k-mesh) to 26 s (8 atoms, 128 k-points) on 4 vCPUs, summing to 2.4 min.", "r²SCAN single point, 17 runs (16 atoms, 64 k-points): 8 to 24 s each on 16 vCPUs, summing to 3.5 min.", "r²SCAN DFPT permittivity and Born charges with their ground state (2 atoms, 7×7×7 k-mesh): 3 s on 4 vCPUs (Intel Xeon).", "phonopy, phonon spectrum and thermal properties from given force constants (2 atoms): 5 s on 4 vCPUs (AMD EPYC).", "phonopy, phonon density of states from given force constants (2 atoms): 5 s on 4 vCPUs (AMD EPYC).", "phonopy, phonon dispersion from given force constants (2 atoms): 4 s on 4 vCPUs (AMD EPYC).", "Together these used 66 vCPU-minutes."]}}